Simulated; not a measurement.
{"formula": "GdZnTl", "space_group": "P6_3/mmc", "property": "electric field gradients and quadrupole couplings", "method": {"name": "r²SCAN", "program": "dft", "known_error": "In our tests on 74 crystals, none a known magnet or with a U, 83 quadrupole couplings lay typically 10% from the measured ones, but small ones can be far off, and in four salts with nearly degenerate d orbitals Fe's Mössbauer splittings were mostly 1.6 to 3 times too large."}, "notes": ["The gradients are for atoms at rest. Vzz is the tensor's principal value of largest size. A coupling is the size of eQVzz/h, for the isotope's tabulated quadrupole moment Q (Stone, IAEA, INDC(NDS)-0833, 2021).", "Spin–orbit coupling is left out, which can move the gradients at and beside Gd and Tl. In our tests it moved some heavy elements' by next to nothing, and Bi's in Bi₂Se₃ by over half.", "The gradient at Gd is less sure than the known error says: in our tests on three metals, Gd's was 0.4 to 1.6 times the measured one.", "We haven't compared a gradient at Tl with measurement, so the known error doesn't cover it.", "The gradients are those of the magnetic state, whose order, uneven filling of the orbitals or slight distortion can give a site a gradient or an asymmetry that the structure's symmetry forbids. Where it makes a site's atoms differ, the largest is given. An NQR line leaves out the hyperfine field of that order, which would split it.", "The remaining notes are on the crystal's structure and ground state.", "A real form can lie above another if it is made at high pressure or temperature. DFT can also misrank two forms, as r²SCAN puts rutile above anatase, and hcp Co above bcc.", "r²SCAN can choose the wrong magnetic order in a metal."], "caution": "Some of these results are doubtful; see the notes after them.", "structure": {"cell": {"a": 4.704, "c": 7.272}, "sites": [["Gd", "2a", 0, 0, 0], ["Zn", "2c", "1/3", "2/3", 0.25], ["Tl", "2d", "1/3", "2/3", 0.75]], "relaxed_in": "r²SCAN", "starting_structure": "a calculated one from the Materials Project"}, "values": {"sites": {"Gd": {"Vzz_1e21_V_per_m2": -5.91, "asymmetry": 0.0, "isotope": "155Gd", "quadrupole_coupling_size_MHz": 182, "highest_NQR_line_MHz": 90.8}, "Zn": {"Vzz_1e21_V_per_m2": 4.7, "asymmetry": 0.0, "Vzz_axis": "along c", "isotope": "67Zn", "quadrupole_coupling_size_MHz": 13.9, "highest_NQR_line_MHz": 4.16}, "Tl": {"Vzz_1e21_V_per_m2": 19.6, "asymmetry": 0.0}}}, "ground_state": {"method": "r²SCAN", "program": "dft", "energy_above_hull_meV_per_atom": 40, "magnetic_order": "ferromagnetic", "kind_of_order_is_decided_in_this_method": false}, "notes_on_the_results": {"notes": ["At Gd and Tl, a coarser mesh of k-points may change the gradient by up to a quarter, or by 0.04 × 10²¹ V/m² where it is small.", "The remaining notes are on the crystal's structure and ground state.", "The crystal lies 40 meV per atom above another structure of this formula, one from OQMD in space group P6_3mc.", "The magnetic order is undecided, since the lowest states are too close to rank with confidence."]}, "run_times": {"this_property": ["r²SCAN single point with electric field gradients, 2 runs (6 atoms, spin-polarised): 23 s (1,764 k-points) and 65 s (3,600 k-points) on 16 vCPUs (AMD EPYC)."]}}